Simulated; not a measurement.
{"material": "amorphous SiO₂/largely crystalline HfO₂ with an oxide layer of 75% Sr and 25% Ho", "family": "dipole layers between amorphous silica and largely crystalline hafnia", "design": {"dopant": "Sr", "codopant": "Ho", "share": 25}, "added_cations_1e14_per_cm2": {"Ho": 1.81, "Sr": 5.44}, "method": "Learned potentials made this structure. NEP89 quenched the two films, and PET-MAD relaxed them, and then, with every mass set to 25 u, melted the middle of the stack at 5000 K, held it at 3200 K for 4.5 ps, cooled it to 1400 K in 9 ps and then to 100 K, and relaxed it. r²SCAN in our DFT code at 500 eV (PAW, Γ point, dipole correction) then relaxed it for up to 12 steps, towards 0.12 eV/Å. Atoms tagged 0 stayed where the potentials put them, and those tagged 2 moved as one body. The undoped stacks' and crystalline oxides' values were calculated beforehand in our DFT code, with the same PAW files. A threshold shift is the vacuum step of a blank, which is the same stack with a layer of HfO₂, less this stack's. The learned potential is poor for open 4f shells, so it melted Y in place of Ho, and only the DFT relaxation tells the two apart. There Ho is trivalent, with its 4f electrons held in the core, so their levels are left out of the gap.", "check_against_measurements": "This method missed its check: for six elements, differences between mean shifts were 0.32 V off, where 0.25 was allowed and predicting no change gives 0.44. That supports a large change's direction, and not its size. The other quantities are unchecked. No measured shift was compared for Ho. Measured with Sr alone, in other stacks: the most negative of five caps of unknown dose (Kirsch et al., Applied Physics Letters, 2008), whose shifts were 0.25 to 0.6 V in size (Sivasubramani et al., VLSI Symposium 2007).", "limits": "There is no silicon channel, gate metal or fixed charge, and the layer was put at the interface by hand. The potentials have no explicit long-range electrostatics. PET-MAD's energies favour large dipoles more than r²SCAN's do, so it probably exaggerates differences between layers. The slab's free faces can set its gap. The melt's height is fixed by an assumed volume for each oxide, which the added thickness mostly repeats.", "note": "This is one small glass. Its step scatters from glass to glass by 0.6 to 1.2 V, depending on the layer, so only the mean of many is a prediction. A state's shares are as our DFT code divides it among the atoms, and another division would give other shares.", "caution": "Some of these results are doubtful; see the notes after them.", "zero_of_the_shifts": "The blank only adds HfO₂ to HfO₂, which should shift nothing, yet its vacuum step lies 0.26 ± 0.05 V from that of the stack with no layer, for an unknown cause. So the zero of these shifts is unsure by about that much, and those from the blank were mostly more negative than the measured ones.", "threshold_shift_of_all_cells_V": {"mean": -0.954, "standard_error": 0.081, "cells": 128, "mean_from_the_stack_with_no_layer": -0.689}, "r2SCAN": {"vacuum_step_hafnia_less_silica_eV": 0.821, "slab_gap_eV": 3.235, "highest_filled_state_shares": {"O": 0.95, "Si": 0.0, "Hf": 0.04, "Ho": 0.0, "Sr": 0.0}, "lowest_empty_state_shares": {"O": 0.67, "Si": 0.3, "Hf": 0.0, "Ho": 0.0, "Sr": 0.03}, "threshold_shift_V": -2.346, "largest_force_left_eV_per_angstrom": 0.096, "dopants": {"Ho": {"effective_coordination_number": 4.59, "oxygen_bond_angstrom": 2.234, "share_of_its_oxygens_on_Si": 0.5, "share_of_its_oxygens_on_Hf": 0.5}, "Sr": {"effective_coordination_number": 5.15, "oxygen_bond_angstrom": 2.534, "share_of_its_oxygens_on_Si": 0.48, "share_of_its_oxygens_on_Hf": 0.52}}, "Si_O_Si_bridges": 44, "oxygens_on_one_Si": 8, "O_O_bonds": 0}, "structure_from_the_learned_potentials": {"cell_angstrom": [10.5, 10.5, 29.0], "elements": "O Si Si O O O Si O O O O Si O Si Si O Si Si O O O Si Si O O O O O O O O O Si O O O Si Si O O O Si O O O O Si O Si O Si O O O O Si O O Si Si O O Si Si O O Si O Si O O O Hf O O Hf O O Hf O O O Hf Hf Hf O O Hf O O Hf O O Hf O O O Hf O O O O O O Hf Hf O O O O O O O O O O O Hf Hf O O O O O O Hf Hf O O Hf O O Hf Hf Hf O O O O Hf O Hf Hf Hf Ho Ho Sr O Sr O O O Sr O O O O Sr Sr Sr O", "tags": "11011110011110101111101110110111100101000000001100000110011111001001000012212211222112212211122211111112211121121222122111212212221122222111122111111111111111111", "positions_angstrom": [[3.341, 1.705, 11.09], [1.753, 8.424, 9.491], [0.545, 3.571, 8.865], [2.052, 9.965, 10.027], [0.249, 4.741, 9.989], [4.908, 0.676, 13.076], [6.559, 4.19, 11.754], [4.433, 6.752, 5.278], [5.133, 9.379, 5.774], [9.357, 0.459, 10.801], [4.804, 5.497, 9.526], [10.22, 6.225, 10.48], [1.212, 0.724, 12.102], [8.955, 9.348, 6.915], [8.901, 3.357, 13.489], [5.259, 4.156, 5.334], [1.034, 9.942, 13.119], [8.929, 0.398, 12.382], [1.301, 10.25, 14.712], [8.06, 3.696, 12.156], [10.026, 6.192, 12.085], [8.358, 6.497, 8.169], [5.786, 10.073, 12.237], [10.364, 6.572, 14.678], [5.402, 3.072, 12.14], [4.256, 7.725, 7.716], [8.819, 6.488, 9.716], [0.547, 7.619, 10.22], [6.817, 6.023, 8.092], [6.145, 5.573, 12.457], [9.853, 9.725, 13.069], [9.166, 1.713, 13.326], [6.228, 0.111, 9.343], [9.848, 2.943, 7.891], [9.446, 10.3, 8.129], [7.388, 10.413, 12.505], [4.066, 5.213, 5.712], [4.152, 2.057, 12.493], [5.896, 3.523, 7.745], [5.955, 1.586, 5.819], [10.474, 4.151, 5.602], [6.244, 3.152, 6.199], [1.408, 8.662, 7.952], [2.59, 8.597, 5.711], [10.284, 9.016, 5.99], [8.441, 7.936, 7.489], [0.402, 5.693, 13.405], [1.19, 2.216, 9.666], [6.064, 0.06, 6.433], [7.864, 3.404, 6.012], [1.165, 8.214, 6.419], [2.559, 4.74, 5.265], [1.379, 4.453, 7.768], [7.376, 1.316, 9.297], [5.353, 10.41, 10.676], [1.242, 4.994, 6.216], [0.971, 6.608, 6.248], [2.88, 7.144, 9.616], [1.919, 1.042, 10.647], [8.554, 0.165, 9.428], [7.414, 9.456, 9.497], [6.806, 4.176, 10.132], [9.262, 3.897, 6.677], [3.867, 6.323, 8.505], [5.551, 8.58, 12.732], [5.434, 0.229, 7.933], [4.122, 8.143, 6.118], [1.931, 8.64, 12.868], [6.134, 4.733, 8.806], [9.126, 5.378, 7.318], [7.634, 10.082, 6.276], [3.843, 5.244, 7.312], [3.8, 2.202, 18.366], [5.521, 7.624, 21.918], [5.52, 10.348, 21.725], [0.305, 2.254, 18.386], [9.02, 7.624, 21.917], [7.272, 5.138, 23.68], [0.256, 7.522, 18.548], [5.578, 3.415, 17.913], [9.023, 10.347, 21.726], [0.27, 2.697, 23.73], [9.02, 3.845, 23.307], [8.917, 4.847, 19.613], [7.268, 2.122, 18.332], [3.77, 5.138, 23.68], [9.018, 2.373, 21.917], [3.732, 7.512, 18.132], [3.77, 7.946, 23.732], [7.27, 2.696, 23.735], [9.034, 10.049, 19.632], [2.07, 3.42, 17.957], [5.586, 6.211, 17.943], [9.022, 9.094, 23.308], [0.271, 7.946, 23.731], [0.271, 10.389, 23.682], [7.146, 1.466, 16.344], [2.063, 4.844, 19.521], [3.738, 6.262, 19.909], [7.312, 8.919, 19.589], [7.288, 6.232, 20.008], [9.232, 8.765, 17.912], [1.99, 0.917, 18.022], [0.269, 5.139, 23.68], [2.021, 3.844, 23.306], [7.27, 7.584, 17.952], [7.218, 3.688, 19.825], [7.314, 0.931, 20.076], [7.27, 10.387, 23.682], [3.68, 0.975, 20.075], [9.103, 0.929, 18.193], [9.022, 5.098, 21.722], [1.836, 6.174, 17.952], [2.021, 10.347, 21.725], [5.521, 5.098, 21.724], [5.521, 2.373, 21.919], [0.324, 0.996, 20.072], [5.521, 3.845, 23.307], [7.27, 6.509, 22.206], [5.446, 8.714, 17.976], [9.065, 6.188, 17.995], [0.25, 6.255, 20.103], [2.021, 2.373, 21.917], [8.952, 3.431, 18.06], [3.771, 2.697, 23.733], [3.77, 1.258, 22.208], [5.566, 4.893, 19.507], [7.271, 7.946, 23.734], [2.02, 5.098, 21.724], [2.021, 9.094, 23.308], [0.282, 3.781, 19.759], [3.703, 8.933, 19.7], [0.27, 6.508, 22.206], [5.521, 9.095, 23.308], [0.269, 1.258, 22.207], [2.02, 7.625, 21.915], [3.77, 10.388, 23.683], [0.187, 2.248, 16.272], [3.651, 7.794, 16.046], [2.007, 10.099, 19.572], [1.858, 8.676, 17.938], [7.27, 1.259, 22.208], [3.77, 6.509, 22.206], [5.51, 9.969, 19.662], [1.894, 7.805, 14.996], [2.089, 1.756, 15.431], [5.406, 10.11, 16.065], [3.981, 1.769, 16.317], [9.168, 0.211, 15.96], [3.822, 3.744, 19.761], [7.294, 8.143, 16.0], [0.282, 8.951, 19.981], [3.963, 6.78, 12.068], [5.48, 0.859, 18.286], [10.394, 4.108, 13.568], [3.239, 2.598, 13.673], [8.08, 3.876, 14.748], [9.876, 4.617, 16.232], [7.562, 7.266, 13.784], [5.766, 3.249, 15.484], [1.992, 5.942, 13.396]]}, "structure_after_r2SCAN": {"cell_angstrom": [10.5, 10.5, 29.0], "elements": "O Si Si O O O Si O O O O Si O Si Si O Si Si O O O Si Si O O O O O O O O O Si O O O Si Si O O O Si O O O O Si O Si O Si O O O O Si O O Si Si O O Si Si O O Si O Si O O O Hf O O Hf O O Hf O O O Hf Hf Hf O O Hf O O Hf O O Hf O O O Hf O O O O O O Hf Hf O O O O O O O O O O O Hf Hf O O O O O O Hf Hf O O Hf O O Hf Hf Hf O O O O Hf O Hf Hf Hf Ho Ho Sr O Sr O O O Sr O O O O Sr Sr Sr O", "tags": "11011110011110101111101110110111100101000000001100000110011111001001000012212211222112212211122211111112211121121222122111212212221122222111122111111111111111111", "positions_angstrom": [[3.392, 1.632, 10.921], [1.753, 8.386, 9.491], [0.545, 3.571, 8.865], [2.052, 9.939, 9.971], [0.242, 4.734, 9.973], [4.88, 0.551, 12.96], [6.614, 4.023, 11.656], [4.433, 6.752, 5.278], [5.133, 9.379, 5.774], [9.425, 0.46, 10.707], [4.81, 5.478, 9.507], [10.206, 6.211, 10.459], [1.287, 0.672, 12.054], [8.955, 9.348, 6.915], [8.946, 3.247, 13.359], [5.259, 4.156, 5.334], [1.067, 9.79, 12.946], [8.954, 0.333, 12.265], [1.346, 10.054, 14.531], [8.145, 3.591, 12.002], [9.981, 6.14, 12.052], [8.358, 6.497, 8.169], [5.822, 9.962, 12.171], [10.344, 6.4, 14.601], [5.558, 2.799, 11.931], [4.256, 7.725, 7.716], [8.8, 6.476, 9.711], [0.513, 7.595, 10.169], [6.817, 6.023, 8.092], [6.102, 5.324, 12.426], [9.878, 9.628, 12.886], [9.199, 1.617, 13.216], [6.218, 0.05, 9.336], [9.848, 2.943, 7.891], [9.446, 10.3, 8.129], [7.398, 10.423, 12.327], [4.066, 5.213, 5.712], [4.21, 1.945, 12.318], [5.896, 3.523, 7.745], [5.955, 1.586, 5.819], [10.474, 4.151, 5.602], [6.244, 3.152, 6.199], [1.408, 8.662, 7.952], [2.59, 8.597, 5.711], [10.284, 9.016, 5.99], [8.441, 7.936, 7.489], [0.415, 5.576, 13.312], [1.199, 2.214, 9.635], [6.064, 0.06, 6.433], [7.864, 3.404, 6.012], [1.165, 8.214, 6.419], [2.559, 4.74, 5.265], [1.379, 4.453, 7.768], [7.338, 1.283, 9.32], [5.318, 10.223, 10.613], [1.242, 4.994, 6.216], [0.971, 6.608, 6.248], [2.855, 7.102, 9.584], [1.935, 1.004, 10.575], [8.543, 0.16, 9.405], [7.433, 9.426, 9.454], [6.882, 4.145, 10.054], [9.262, 3.897, 6.677], [3.867, 6.323, 8.505], [5.656, 8.509, 12.771], [5.434, 0.229, 7.933], [4.122, 8.143, 6.118], [1.922, 8.485, 12.649], [6.134, 4.733, 8.806], [9.126, 5.378, 7.318], [7.634, 10.082, 6.276], [3.843, 5.244, 7.312], [3.774, 1.682, 17.889], [5.461, 7.083, 21.413], [5.46, 9.806, 21.219], [0.228, 1.736, 17.909], [8.961, 7.083, 21.411], [7.213, 4.597, 23.174], [0.176, 7.029, 18.054], [5.521, 2.933, 17.462], [8.963, 9.806, 21.22], [0.21, 2.156, 23.224], [8.961, 3.304, 22.801], [8.842, 4.345, 19.137], [7.225, 1.647, 17.865], [3.71, 4.597, 23.174], [8.959, 1.832, 21.411], [3.776, 6.962, 17.602], [3.71, 7.405, 23.226], [7.21, 2.155, 23.229], [8.971, 9.552, 19.157], [2.041, 2.964, 17.309], [5.502, 5.713, 17.438], [8.962, 8.553, 22.803], [0.212, 7.405, 23.226], [0.212, 9.848, 23.176], [7.119, 1.059, 15.857], [2.019, 4.349, 19.002], [3.693, 5.734, 19.386], [7.241, 8.418, 19.163], [7.205, 5.716, 19.487], [9.147, 8.285, 17.482], [1.945, 0.469, 17.559], [0.21, 4.598, 23.174], [1.962, 3.303, 22.8], [7.237, 7.118, 17.556], [7.151, 3.176, 19.367], [7.253, 0.413, 19.576], [7.211, 9.846, 23.176], [3.646, 0.413, 19.568], [9.035, 0.451, 17.728], [8.963, 4.557, 21.216], [1.774, 5.701, 17.433], [1.962, 9.806, 21.219], [5.462, 4.557, 21.218], [5.462, 1.832, 21.414], [0.254, 0.463, 19.571], [5.462, 3.304, 22.801], [7.21, 5.968, 21.7], [5.411, 8.218, 17.512], [9.005, 5.727, 17.553], [0.215, 5.73, 19.589], [1.962, 1.832, 21.411], [8.891, 2.963, 17.603], [3.711, 2.156, 23.227], [3.711, 0.717, 21.702], [5.495, 4.373, 19.026], [7.212, 7.405, 23.228], [1.96, 4.557, 21.218], [1.961, 8.553, 22.802], [0.268, 3.279, 19.215], [3.576, 8.395, 19.096], [0.21, 5.967, 21.7], [5.462, 8.554, 22.803], [0.21, 0.717, 21.701], [1.961, 7.084, 21.41], [3.711, 9.847, 23.177], [0.075, 1.807, 15.844], [3.704, 7.34, 15.52], [1.938, 9.604, 19.064], [1.674, 8.224, 17.209], [7.21, 0.718, 21.702], [3.71, 5.968, 21.7], [5.426, 9.474, 19.167], [1.773, 7.746, 14.998], [2.078, 1.608, 15.109], [5.399, 9.625, 15.554], [3.977, 1.278, 15.875], [9.117, -0.228, 15.518], [3.729, 3.212, 19.27], [7.272, 7.773, 15.654], [0.264, 8.432, 19.471], [3.985, 6.726, 12.38], [5.452, 0.364, 17.792], [10.448, 3.971, 13.398], [3.342, 2.596, 13.466], [8.119, 3.855, 14.573], [10.167, 4.254, 16.016], [7.741, 6.688, 13.7], [5.738, 2.855, 15.073], [1.977, 5.795, 13.292]]}, "notes_on_the_results": {"known_limit": "Where our DFT code holds a lanthanide's 4f shell in the core, it uses pslibrary's PAW files with an added f projector. That projector was set by agreement with VASP, so a repeat in VASP isn't wholly independent. "}, "run_times": ["melt and quench of 2 cells with the learned potential PET-MAD, 64 runs (161 atoms): 2,515 to 6,656 s each on 4 vCPUs (AMD EPYC, Intel Xeon).", "r²SCAN relaxation in our DFT code, 128 runs (161 atoms): 128 to 1,848 s each on 16 vCPUs (AMD EPYC, Intel Xeon).", "HSE06 single point in our DFT code, 4 runs (161 atoms): 502 to 836 s each on 16 vCPUs (AMD EPYC, Intel Xeon)."]}